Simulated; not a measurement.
{"formula": "Y6Ge3AsS2", "space_group": "C2/m", "property": "orbital make-up of the electronic states", "method": {"name": "r²SCAN, with Löwdin's projections of the states", "program": "our DFT code", "known_error": "In our tests on 61 crystals, our DFT code and VASP agreed within 0.05 eV on a centre and 1 point on a share nine times in ten, but another choice of orbitals often changes a share by 10 to 60% of itself, and typically moves a centre by 0.1 eV, or by 0.3 for an early metal's d and 0.7 for a metal's p."}, "notes": ["Our DFT code projects the states on free atoms' orbitals, made orthogonal by Löwdin's method, and our own script averages over energy, so counts and shares are approximate.", "A shell's centre is the mean energy of the middle 80% of its filled states, over all its element's atoms, and its marks are the means around their 10% and 90% points. Its count includes its share of the bonds, so a formally empty shell has one too.", "Energies are from the Fermi level, and states are counted down to −17 eV. A shell may have gaps between its marks, so its centre is a mean and needn't be a level. Weight in a distant band can pull a mark far out, and the centre too.", "Densities of states are of both spins, and are converged to about 5%, except beside narrow peaks and in dips. Those at the Fermi level are averaged over about 0.1 eV, so beside a steep edge they take in its tail.", "The rest of the states lies in shells that aren't named, such as most elements' outer s, or in no orbital, as between the atoms. Most metals' empty p shells aren't projected on, so their neighbours' counts and shares take in part of that weight.", "The d shell of Y is wide enough to take in part of the neighbours' states, so its weight in the filled states and at the Fermi level can be too high."], "structure": {"cell": {"a": 17.888, "b": 4.067, "c": 8.205, "beta": 104.94}, "sites": [["Y", "4i", 0.1669, 0, 0.5822], ["Y", "4i", 0.1671, 0, 0.0841], ["Y", "4i", 0.4988, 0, 0.2502], ["Ge", "2a", 0, 0, 0], ["Ge", "4i", 0.3328, 0, 0.6687], ["As", "2c", 0, 0, 0.5], ["S", "4i", 0.3319, 0, 0.1643]], "relaxed_in": "r²SCAN", "starting_structure": "a calculated one from the Alexandria database"}, "values": {"filled_shells": {"Y 4d": {"electrons_per_atom": 2.0, "centre_eV": null, "lower_mark_eV": null, "upper_mark_eV": -0.4}, "Ge 4s": {"electrons_per_atom": 1.4, "centre_eV": -7.74, "lower_mark_eV": -8.2, "upper_mark_eV": -6.7}, "Ge 4p": {"electrons_per_atom": 3.2, "centre_eV": -1.29, "lower_mark_eV": -2.7, "upper_mark_eV": -0.3}, "As 4s": {"electrons_per_atom": 1.5, "centre_eV": -10.49, "lower_mark_eV": -10.7, "upper_mark_eV": -9.7}, "As 4p": {"electrons_per_atom": 3.9, "centre_eV": -2.37, "lower_mark_eV": -3.4, "upper_mark_eV": -1.2}, "S 3p": {"electrons_per_atom": 4.7, "centre_eV": -4.28, "lower_mark_eV": -4.9, "upper_mark_eV": -3.2}}, "states_at_the_fermi_level_per_eV_per_atom": 0.37, "mean_states_per_eV_per_atom_in_ranges_from_the_fermi_level": {"−1.5 to 0 eV": 0.7, "−0.3 to 0 eV": 0.54, "0 to 0.3 eV": 0.25, "0 to 1.5 eV": 0.23}, "shares_at_the_fermi_level_percent": {"Y 4d": 47, "Ge 4p": 46, "As 4p": 3, "S 3p": 2, "the rest": 2}, "states_at_the_fermi_level_per_eV_per_atom_of_its_element": {"Y 4d": 0.35, "Ge 4s": 0.001, "Ge 4p": 0.68, "As 4s": 0.003, "As 4p": 0.14, "S 3p": 0.044}}, "ground_state": {"method": "r²SCAN", "program": "our DFT code", "energy_above_hull_meV_per_atom": 55, "magnetic_order": "none"}, "notes_on_the_results": {"notes": ["Part of Y 4d lies far down, among the s bands, which pull its lower mark down to −8.0 eV, and can pull its centre too, which comes out at −2.48 eV, so neither is given as a value.", "Within 1.5 eV of the Fermi level the density of states, per eV and atom and averaged over about 0.1 eV, is highest (1.05) at −1.30 eV. It stays above half of that from −2.08 to −0.63 eV, which reaches beyond those 1.5 eV. Within 1.5 eV of the Fermi level it is lowest (0.15) at +0.60 eV."]}, "run_times": {"this_property": ["Our DFT code, r²SCAN single point with density of states (12 atoms, 405 k-points, 2,601-point k-mesh for the density of states): 81 s on 16 vCPUs (AMD EPYC)."]}}